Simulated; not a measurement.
{"formula": "FeNiRh2", "space_group": "I-4m2", "property": "Bader charges", "method": {"name": "r²SCAN, with Bader's analysis of the density", "program": "our DFT code", "known_error": "In our tests on over 100 crystals, our DFT code's and VASP's mean charges of an element differed by 0.01 e in the median, and by about 0.3 e at most, in perchlorates, where our DFT code's match a calculation with all the electrons."}, "notes": ["A Bader charge is not an oxidation state: in a salt it's usually smaller, and in an alloy it also counts how the atoms share the space.", "Our own script averages the atoms' charges, and gives any maximum of the density on a bond between two like atoms of a non-metal or metalloid to those atoms.", "Electrons between the atoms, as in an electride, count as an atom's unless the density has a maximum there.", "The remaining notes are on the crystal's structure and ground state.", "r²SCAN puts the magnetic metals Cr, Fe and Co too low in energy beside many of their compounds, so one that has been made can seem unstable, most of all where that element is among its competing phases.", "r²SCAN can give a metal moments that are too large, or that the real one lacks, and can choose the wrong order."], "caution": "The crystal's structure or ground state is in some doubt; see the notes after the results.", "structure": {"cell": {"a": 3.697, "c": 7.481}, "sites": [["Fe", "2a", 0, 0, 0], ["Ni", "2c", 0, 0.5, 0.25], ["Rh", "2b", 0, 0, 0.5], ["Rh", "2d", 0, 0.5, 0.75]], "relaxed_in": "r²SCAN", "starting_structure": "a calculated one from the Alexandria database"}, "values": {"mean_charges_e": {"Fe": 0.67, "Ni": 0.04, "Rh": -0.36}, "mean_basin_volumes_Å3": {"Fe": 10.1, "Ni": 11.0, "Rh": 15.0}}, "ground_state": {"method": "r²SCAN", "program": "our DFT code", "energy_above_hull_meV_per_atom": 58, "magnetic_order": "ferromagnetic"}, "notes_on_the_results": {"notes": ["The remaining notes are on the crystal's structure and ground state.", "The ground state leaves out spin–orbit coupling, which is strong on Rh, and can change or remove the moments, and with them the order and any gap."]}, "run_times": {"this_property": ["Our DFT code, r²SCAN single point with Bader charges (4 atoms, 3,888 k-points, spin-polarised): 3.5 min on 4 vCPUs (Intel Xeon)."]}}